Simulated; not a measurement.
{"formula": "Pb2ZrTiO6", "space_group": "Cm", "property": "surface energy and band edges", "of": {"face": "(0 1 0)", "termination": "half a plane of O, with Pb2ZrTiO2 at 1.41 Å beneath it as cut"}, "method": {"name": "r²SCAN on a slab, with HSE06 for the band edges that are marked so", "program": "dft", "known_error": "In our tests on ten faces, ionisation energies were on average 0.4 eV off in HSE06 and 0.8 in r²SCAN, and up to 1.1 and 1.7 too low (MgO), and seven faces' affinities 0.3 and 0.4 eV off on average, and up to 0.9 and 1.2; the surface energy is untested."}, "notes": ["The band edges are the crystal's own, and leave out the face's states in the gap.", "The cut leaves half of one plane on each side, and a face that ends in a whole plane can have very different values.", "The cut breaks 8.4 Pb–O (2.47 to 2.69 Å), 4.2 Ti–O (2.37 Å) and 4.2 Zr–O (2.01 Å) bonds per nm², besides 8.4 Pb–O (2.97 Å) contacts, for the two new faces together.", "The slab is bare and stoichiometric. A learned potential (PET-OMat) chose its cut and starting positions, from which r²SCAN relaxed it, with its middle held. A reconstruction may have been missed.", "The remaining notes are on the crystal's structure and ground state.", "In a wide-gap oxide of Ti, V, Nb, Ta, Mo or W, the gap in r²SCAN is typically 0 to 15% below the measured edge of absorption, by our tests.", "With spin–orbit coupling a gap in r²SCAN is usually too narrow, so it needn't be nearer the real one than the gap without."], "caution": "Some of these results are doubtful; see the notes after them.", "structure": {"cell": {"a": 5.962, "b": 5.804, "c": 7.983, "beta": 90.44}, "sites": [["Pb", "2a", 0, 0, 0], ["Pb", "2a", 0.001, 0, 0.5207], ["Zr", "2a", 0.4454, 0, 0.2727], ["Ti", "2a", 0.4693, 0, 0.7731], ["O", "2a", 0.3984, 0, 0.0136], ["O", "2a", 0.4001, 0, 0.5399], ["O", "4b", 0.1559, 0.2506, 0.7797], ["O", "4b", 0.1641, 0.2363, 0.2844]], "relaxed_in": "r²SCAN", "starting_structure": "a calculated one from the Alexandria database", "slab": {"atoms": 60, "thickness_A": 17.4, "surface_cell": {"a": 5.96, "b": 7.98, "gamma": 90.4}}}, "values": {"surface_energy_J_per_m2": 1.13, "ionisation_energy_eV": 6.35, "electron_affinity_eV": 3.14, "ionisation_energy_hse06_eV": 6.74, "electron_affinity_hse06_eV": 2.85, "gap_at_face_eV": 2.98, "filled_surface_states_above_valence_top_eV": 0.23, "tensile_surface_stress_averaged_over_directions_N_per_m": 1.5, "outer_atoms_move_out_from_slab_middle_A": {"O": {"least": -0.46, "greatest": -0.3}}}, "ground_state": {"method": "r²SCAN", "program": "dft", "energy_above_hull_meV_per_atom": 29, "magnetic_order": "none"}, "notes_on_the_results": {"notes": ["Those differ slightly, which adds to the error of any difference between the runs, and can by itself fail a check.", "The surface stress isn't converged with thickness: a thinner slab gives 1.2 N/m.", "The values leave out spin–orbit coupling, which takes the crystal's gap from 3.21 to 3.00 eV, and can move both band edges.", "Another cut of this face gives 1.11 J/m².", "The remaining notes are on the crystal's structure and ground state.", "Another structure of this formula, one from the Materials Project in space group P4mm, lies 8 meV per atom below the crystal."]}, "run_times": {"this_property": ["The learned potential PET-OMat, first guess at the structure, which DFT may not use (10 atoms): 7 s on 4 vCPUs (AMD EPYC).", "The learned potential PET-OMat, screening and relaxations of candidate slabs, 6 runs (at most 128 atoms): from 38 s (1 face) to 7.7 min (12 faces) on 16 vCPUs, summing to 15 min.", "r²SCAN single point (30 atoms, 25 k-points, cell with vacuum): 93 s on 4 vCPUs (AMD EPYC).", "r²SCAN single point (30 atoms, 169 k-points, cell with vacuum): 2.8 min on 16 vCPUs (AMD EPYC).", "r²SCAN single point, 8 runs: from 12 s (10 atoms, 100 k-points) to 36 s (40 atoms, 6 k-points, cell with vacuum) on 4 vCPUs (AMD EPYC), summing to 3.1 min.", "r²SCAN single point, 24 runs: from 9 s (20 atoms, 63 k-points) to 6.8 min (100 atoms, 49 k-points, cell with vacuum) on 16 vCPUs (AMD EPYC), summing to 38 min.", "r²SCAN relaxation in a fixed cell, 4 runs (9 k-points, cell with vacuum): from 29 s (40 atoms, 8 steps) to 59 s (60 atoms, 10 steps) on 16 vCPUs (AMD EPYC), summing to 2.7 min.", "r²SCAN single point with band energies, 2 runs (60 atoms, 12 k-points, bands at 29 k-points, cell with vacuum): 64 to 77 s each on 16 vCPUs (AMD EPYC).", "r²SCAN single point with band energies, 2 runs (10 atoms, bands at 1 k-point): 6 s (48 k-points) and 10 s (50 k-points) on 4 vCPUs (AMD EPYC).", "HSE06 single point with band energies (10 atoms, 48 k-points, bands at 1 k-point): 15 s on 16 vCPUs (AMD EPYC).", "HSE06 single point, 2 runs (40 atoms, 6 k-points, cell with vacuum): 38 to 47 s each on 16 vCPUs (AMD EPYC).", "Together these used 17 vCPU-hours.", "These runs were for 11 cuts of its faces together."]}}